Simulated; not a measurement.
{"formula": "Hf3MnFe2", "space_group": "P4/mmm", "property": "magnetocrystalline anisotropy and orbital moments", "method": {"name": "r²SCAN with spin–orbit coupling, in the projected form, by second variation, summed by tetrahedra", "program": "dft", "known_error": "On 20 ferromagnetic metals in our tests, given their measured structures and orders, it had the measured easy direction for 16 and the anisotropy constant within a factor of two for 10, but another order can reverse its sign. r²SCAN has no unique form for spins that can tilt. On 60 random magnets with small cells, in the DFT code but with smearing, older PAW data and coarser k-meshes, the spin–orbit part in its multicollinear form, which we trust less, differed from the projected form's by a median of 21%, and had the other sign for 6. In the projected form, second variation came within 10% of self-consistent runs for 56 of the 58 of those that had both."}, "notes": ["In the calculated order, spins are opposed in all of the Fe–Fe pairs at 3.12 Å and in none at 3.17 Å. The real crystal's pattern can be another.", "With so heavy an element, second variation can be a third off a self-consistent result.", "The anisotropy is for 0 K, and includes the dipolar energy. We haven't tested the orbital moments against measurements.", "An element's sites are numbered as they come in the structure.", "The remaining notes are on the crystal's structure and ground state.", "r²SCAN puts the magnetic metals Cr, Fe and Co too low in energy beside many of their compounds, so one that has been made can seem unstable, most of all where that element is among its competing phases.", "r²SCAN can give a metal moments that are too large, or that the real one lacks, and can choose the wrong order."], "caution": "The crystal's structure or ground state is in some doubt; see the notes after the results.", "structure": {"cell": {"a": 3.171, "c": 9.566}, "sites": [["Hf", "1a", 0, 0, 0], ["Hf", "2g", 0, 0, 0.3225], ["Mn", "1d", 0.5, 0.5, 0.5], ["Fe", "2h", 0.5, 0.5, 0.1631]], "relaxed_in": "r²SCAN", "starting_structure": "a calculated one from the Alexandria database"}, "values": {"anisotropy_constant_MJ_per_m3": 5.75, "anisotropy_energy_meV_per_magnetic_atom": 1.1, "easy_axis": "c", "direction_is_clear_of_the_k_point_error": true, "orbital_moments_μB": {"spins along c": {"Hf2": -0.012, "Mn": -0.041, "Fe": 0.015}, "spins along a": {"Hf2": -0.017, "Mn": -0.031, "Fe": 0.006}}}, "ground_state": {"method": "r²SCAN", "program": "dft", "energy_above_hull_meV_per_atom": 86, "magnetic_order": "antiferromagnetic"}, "notes_on_the_results": {"notes": ["Spin–orbit coupling is added to the collinear state by second variation. In r²SCAN the spin moments within atomic spheres are Hf2 ±0.08, Mn ±2.90, Fe ±1.22 μB. The magnetic atoms are taken to be those of Mn and Fe.", "The easy axis is c. Spins at right angles to it, along a, cost 1.15 meV per magnetic atom more, so K = 5.75 MJ/m³, to within about 0.31 from the k-points and how they are summed.", "In meV per magnetic atom, the energy along a less that along c is made of +1.10 from spin–orbit coupling in second variation with smearing, +0.08 from removing the smearing and −0.03 from the dipolar fields between the atoms (without a sample's shape). Half the change in each element's spin–orbit energy is Hf +0.88, Mn −0.03, Fe +0.07. That splits what two elements cause together equally between them, and would add up to the first part if second order were exact.", "Orbital moments are means over a site's atoms, projected on orthogonalised (Löwdin) atomic orbitals, in second variation, and positive where parallel to the atom's spin.", "The dipolar part is summed over the spin density of the run without spin–orbit coupling. It leaves out each atom's field on itself, taking an atom to be all the points that lie nearest to it.", "In its projected form, r²SCAN sees the spin density only along the direction that is being tested, so a tilt of the spins away from that direction has no exchange field.", "The finest k-mesh has 1,568 points. The directions' energies are summed on it by tetrahedra, which have no smearing but converge more slowly with the k-mesh. The density, the spin and orbital moments and the elements' shares have a Gaussian smearing of 0.1 eV. The PAW data and the cutoff, of 561 eV, are the defaults of the DFT code.", "The remaining notes are on the crystal's structure and ground state.", "Against the structure on which the magnetic orders were first compared, the lowest one's relaxation strains the crystal by up to 2.0% and shifts atoms by up to 0.04 Å."]}, "run_times": {"this_property": ["r²SCAN single point (12 atoms, 196 k-points, spin-polarised): 34 s on 8 vCPUs (Intel Xeon).", "NumPy and SciPy, dipolar sum over the spin density: 6 s on 8 vCPUs (Intel Xeon).", "r²SCAN single point with force-theorem magnetic anisotropy, continued from the converged state, 2 runs (12 atoms, 196 k-points, spin-polarised): 1.9 min and 5.9 min (1,568-point k-mesh for the non-self-consistent bands) on 8 vCPUs (Intel Xeon).", "Together these used 68 vCPU-minutes."]}}